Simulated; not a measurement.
{"property": "hyperfine couplings of a paramagnetic defect, as ESR and ENDOR would see them", "host": "rock-salt MgO", "formula": "MgO", "defect": "Cr on a site of Mg", "symbol": "Cr_Mg", "charge": 0, "spin_S": "2", "method": "Every coupling is calculated by DFT, and not measured, in the plane-wave PAW program VASP 6.6.1 (a patched build), with the tensors as in Szász, Hornos, Marsman and Gali (Phys. Rev. B 88, 075202). Each is under its method's name: the screened hybrid HSE06; DD-PBE0, an unscreened hybrid with a share of 1/ε∞ = 0.333 of exact exchange (with ε∞ from r²SCAN in our DFT code); the meta-GGA r²SCAN; or the GGA PBEsol. With less exact exchange a trapped carrier tends to spread further. The cell has 160 sites, on r²SCAN's lattice from our DFT code, with the Γ point alone, a cutoff of 405 eV and the PAW files Cr_pv, Mg_pv and O. The starting structure and the spin came from an earlier search over sites, shapes and spins, in r²SCAN and HSE06 in our DFT code. That state was first relaxed more tightly in HSE06 in that program. HSE06 relaxed it at that spin, aiming at forces under 0.05 eV/Å. Each method was then made self-consistent at that one structure and spin, from HSE06's orbitals. The contact term includes VASP's perturbative term for the core's polarisation at Cr and O, which VASP finds with a GGA's potential in every method. It leaves out the frozen core's polarisation at Mg. No zero-field splitting is given, since this method can't give one for spins on heavier atoms or on separate anions. The calculation is scalar-relativistic, with no spin–orbit coupling, and so has no g shift and no orbital term. It has no vibrations either. Nuclear spins, moments and abundances are from EasySpin's table, after Stone (IAEA INDC(NDS)-0658 and 0650).", "lab_check": "For transition-metal guests' own nuclei, the method missed its check against 28 measured couplings: HSE06's median error in a coupling's size was 39%, with 8 within 30%. DD-PBE0's was 39%, r²SCAN's 51% and PBEsol's 48%. Even the 16 d³ and d⁵ ions of V to Fe, which have little orbital moment, were all too small in size in HSE06, by 30 to 57%. The 5 d⁷ and d⁸ ions of Co, Ni and Cu, whose orbital term is left out, were all too large, by 15 to 216%. For nuclei other than transition-metal guests' own, the method passed its check against 73 measured couplings of 45 centres: HSE06's median error in a coupling's size was 7%, with 65 within 30%. DD-PBE0's was 7%, r²SCAN's 10% and PBEsol's 19%. HSE06's median error in 16 measured quadrupole couplings' sizes was 8%, and 58 of 71 centres had the point group of their source's model. Signs weren't checked, and many of the measured values were read from abstracts or from others' tables. Another 8 measured centres have no finished calculation.", "known_error": "In tests in HSE06 on a few centres, the largest coupling of the atom with the most spin changed by up to 7% in a cell twice as large (5 centres, in SiC, AlN, Si₃N₄ and HfO₂), by up to 3% with a higher cutoff and finer grids (9 centres), and by under 1% when relaxed further (10). In the first two of those tests, weaker couplings changed by up to 11% and 6%. All of those were at the Γ point. For five more centres in smaller cells of InGaZnO₄, In₂O₃ and ZnO, three of them at a mean-value point, the higher cutoff and finer grids changed none by over 4%. In narrower gaps the spin reaches further, and the errors are larger: for Se⁺ in Si, in PBEsol, 512 sites on a mesh changed the nearest Si's coupling by about 20%, and a weaker one by over a factor of two. Each PAW file was tested on a few small radicals or free ions, against all-electron X2C in PySCF in the same functional, with the coupling's operator by our own code. Each isotope below has VASP's error in a for the worst test with s-like spin, and for the worst with pure p or d spin, whose a comes from polarisation alone, where there was such a test. Those errors are percentages of the all-electron HSE06 value, and a positive one lies on the side away from zero. With p or d spin, much of r²SCAN's and PBEsol's difference from HSE06 in a is this error in the core's treatment, so b and the atoms' spins compare the functionals more fairly. The field gradients weren't tested in that way. Quadrupole couplings of B, Zn, Ga, Ge and In may be somewhat off. Searching 47 defects again, with three times the random moves, found a state that was over 0.1 eV lower at 5 of their 154 stable charges (3%), all in oxides.", "definitions": "Couplings are for H = S·A·I, with the state's whole spin S, and include the sign of the isotope's magnetic moment. The isotropic part a is the contact term. The axial part b is half of the dipolar principal value of largest size, so an axial tensor has a + 2b along its axis and a − b across it. At g = 2, 28.0 MHz splits a line by 1 mT. Vzz is the electric field gradient's principal value of largest size, and η is |Vxx − Vyy|/|Vzz|. In the methods other than HSE06, b and Vzz are from the principal values whose axes lie nearest to HSE06's. An atom's spin is the net spin, in electrons, of all the space that is nearer to it than to any other atom, so a vacancy's is shared among its neighbours. The parts by angular momentum are those within its PAW sphere, which misses much of a diffuse orbital and can take in some of a neighbour's. Places are in Å from the defect's middle. They and the axes are in the Cartesian frame of the primitive cell below. A small v is a vacancy.", "notes": ["For Cr in r²SCAN we replaced the core term by that atom's d spin times the ratio of the two in the other methods. ", "Spin lies in the d shell of Cr. Except in high-spin d⁵ and octahedral d³, the missing orbital term can change its couplings by up to a factor of three, or even their sign.", "The energy changes little in HSE06 as the spin is shared otherwise among its atoms, so a real centre may share it otherwise, or show an average."], "structure_in_HSE06": {"in_words": "One Cr lies on a 6-fold site of Mg, with 6 O at 2.09 to 2.25 Å.", "atoms_as_element_x_y_z_spin": ["Cr 0.00 0.00 0.00 3.66", "O 0.00 0.00 -2.09 0.04", "O 0.00 0.00 2.10 0.04", "O -2.10 0.00 0.00 0.04", "O 2.10 0.00 0.00 0.04", "O 0.00 -2.25 0.00 0.07", "O 0.00 2.25 0.00 0.07"]}, "spin_on_all_atoms_by_element": {"HSE06": {"Cr": 3.66, "Mg": 0.03, "O": 0.3}, "DD-PBE0": {"Cr": 3.68, "Mg": 0.03, "O": 0.29}, "r²SCAN": {"Cr": 3.64, "Mg": 0.04, "O": 0.32}, "PBEsol": {"Cr": 3.55, "Mg": 0.07, "O": 0.37}}, "isotopes": {"⁵³Cr": {"I": "3/2", "γ/2π_MHz/T": -2.411, "Q_barn": -0.15, "natural_abundance_percent": 9.501, "tests_on_radicals": {"with pure d spin": {"all_electron_a_in_HSE06_MHz": 62.9, "VASP's_error_percent": {"HSE06": 1, "r²SCAN": 27, "PBEsol": 7}}}}, "¹⁷O": {"I": "5/2", "γ/2π_MHz/T": -5.774, "Q_barn": -0.0256, "natural_abundance_percent": 0.038, "tests_on_radicals": {"with s-like spin": {"all_electron_a_in_HSE06_MHz": -275, "VASP's_error_percent": {"HSE06": 3, "r²SCAN": 15, "PBEsol": 6}}, "with pure p spin": {"all_electron_a_in_HSE06_MHz": -58.8, "VASP's_error_percent": {"HSE06": 5, "r²SCAN": 69, "PBEsol": 19}}, "VASP's_error_in_b_in_HSE06_percent": 2}}, "²⁵Mg": {"I": "5/2", "γ/2π_MHz/T": -2.608, "Q_barn": 0.199, "natural_abundance_percent": 10.0, "tests_on_radicals": {"with s-like spin": {"all_electron_a_in_HSE06_MHz": -177, "VASP's_error_percent": {"HSE06": 0, "r²SCAN": -6, "PBEsol": 0}}, "VASP's_error_in_b_in_HSE06_percent": 1}}}, "about_the_shells": "No symmetry was imposed on the runs. The approximate point group has those of the crystal's operations that keep the nearby atoms within 0.07 Å (0.2 Å in a flexible network, if its bonds match), and the main spins and their couplings within 15%, in HSE06 or on a mesh if one was run. Spins and tensors are averaged over it, since the supercell and its k-point often have less symmetry than the defect. Where they split like nuclei by more than that, the group found is too low. A shell is the nuclei of one element that lie about as far from the defect's middle and whose principal values match within about 5% of the largest, by symmetry or by chance. Its values are their mean, and its place, neighbours and axis are those of one of them. Only the defect's own atoms, those with the most spin and the most strongly coupled are given, and none that lies nearly as close to the defect's image in the next cell. The values are for one frozen structure, whose spin can be gathered on fewer atoms than ESR finds. A real centre that hops or tunnels between like distortions shows their average, and one on another of the host's sites may differ.", "approximate_point_group": "D4h", "shells": [{"nucleus": "⁵³Cr", "count": 1, "role": "the defect's own and the one with the most spin in HSE06", "place_Å": "0.00 0.00 0.00", "neighbours": "6 O at 2.09 to 2.25 Å", "spin_on_each_atom": {"HSE06": 3.661, "DD-PBE0": 3.677, "r²SCAN": 3.638, "PBEsol": 3.554}, "spin_in_its_sphere_in_HSE06": {"s": 0.05, "p": 0.024, "d": 3.587}, "isotropic_a_MHz": {"HSE06": 28.7, "DD-PBE0": 30.4, "r²SCAN": 22.0, "PBEsol": 23.6}, "core's_part_of_a_in_HSE06_MHz": 51.7, "axial_b_MHz": {"HSE06": -6.55, "DD-PBE0": -6.65, "r²SCAN": -6.24, "PBEsol": -6.04}, "principal_values_in_HSE06_MHz": [35.3, 35.3, 15.6], "axis_of_b_in_HSE06": "0.00 1.00 0.00", "quadrupole_coupling_eQVzz/h_MHz": {"HSE06": 32.6, "DD-PBE0": 33.3, "r²SCAN": 31.3, "PBEsol": 29.7}, "η_in_HSE06": 0.0}, {"nucleus": "¹⁷O", "count": 2, "place_Å": "0.00 -2.25 0.00", "from_the_nearest_atom_with_the_most_spin_Å": 2.25, "neighbours": "5 Mg at 2.00 to 2.09 Å and 1 Cr at 2.25 Å", "spin_on_each_atom": {"HSE06": 0.073, "DD-PBE0": 0.07, "r²SCAN": 0.08, "PBEsol": 0.088}, "spin_in_its_sphere_in_HSE06": {"s": 0.006, "p": 0.037}, "isotropic_a_MHz": {"HSE06": -14.8, "DD-PBE0": -14.3, "r²SCAN": -18.6, "PBEsol": -19.0}, "core's_part_of_a_in_HSE06_MHz": 1.49, "axial_b_MHz": {"HSE06": -1.47, "DD-PBE0": -1.48, "r²SCAN": -1.58, "PBEsol": -1.48}, "principal_values_in_HSE06_MHz": [-17.7, -13.3, -13.3], "axis_of_b_in_HSE06": "0.00 1.00 0.00", "quadrupole_coupling_eQVzz/h_MHz": {"HSE06": 0.3, "DD-PBE0": 0.34, "r²SCAN": 0.28, "PBEsol": 0.14}, "η_in_HSE06": 0.0}, {"nucleus": "¹⁷O", "count": 4, "place_Å": "2.10 0.00 0.00", "from_the_nearest_atom_with_the_most_spin_Å": 2.1, "neighbours": "1 Cr at 2.10 Å and 5 Mg at 2.10 to 2.13 Å", "spin_on_each_atom": {"HSE06": 0.037, "DD-PBE0": 0.036, "r²SCAN": 0.037, "PBEsol": 0.043}, "spin_in_its_sphere_in_HSE06": {"p": 0.006}, "isotropic_a_MHz": {"HSE06": -0.32, "DD-PBE0": -0.34, "r²SCAN": -1.51, "PBEsol": 0.37}, "core's_part_of_a_in_HSE06_MHz": 0.38, "axial_b_MHz": {"HSE06": 0.54, "DD-PBE0": 0.46, "r²SCAN": 0.67, "PBEsol": 0.8}, "principal_values_in_HSE06_MHz": [-1.03, 0.76, -0.69], "axis_of_b_in_HSE06": "1.00 0.00 0.00", "quadrupole_coupling_eQVzz/h_MHz": {"HSE06": -1.0, "DD-PBE0": -0.92, "r²SCAN": -1.12, "PBEsol": -1.31}, "η_in_HSE06": 0.2}, {"nucleus": "²⁵Mg", "count": 2, "place_Å": "0.00 -4.25 0.00", "from_the_nearest_atom_with_the_most_spin_Å": 4.25, "neighbours": "6 O at 2.00 to 2.12 Å", "spin_on_each_atom": {"HSE06": 0.005, "DD-PBE0": 0.004, "r²SCAN": 0.006, "PBEsol": 0.008}, "spin_in_its_sphere_in_HSE06": {"s": 0.001, "p": 0.001}, "isotropic_a_MHz": {"HSE06": -0.81, "DD-PBE0": -0.71, "r²SCAN": -1.02, "PBEsol": -1.51}, "axial_b_MHz": {"HSE06": -0.1, "DD-PBE0": -0.1, "r²SCAN": -0.11, "PBEsol": -0.11}, "principal_values_in_HSE06_MHz": [-1.02, -0.7, -0.7], "axis_of_b_in_HSE06": "0.00 1.00 0.00", "quadrupole_coupling_eQVzz/h_MHz": {"HSE06": -5.73, "DD-PBE0": -5.72, "r²SCAN": -5.9, "PBEsol": -5.37}, "η_in_HSE06": 0.0}], "agreement_between_methods": {"about": "Each is against HSE06. The overlap is 1 − Σ|s − s′|/Σ(|s| + |s′|) over all atoms, and is 1 where their spins are the same. The counts and the mean are over the shells above that have a principal value of 5 MHz or more in HSE06, and the mean is of the changes' sizes, in the principal value whose axis lies nearest to that of HSE06's largest.", "DD-PBE0": {"overlap_of_the_atoms'_spins": 1.0, "shells_with_the_same_sign_of_a": "2 of 2", "same_strongest_shell": true, "mean_change_in_the_largest_principal_value_percent": 4}, "r²SCAN": {"overlap_of_the_atoms'_spins": 0.99, "shells_with_the_same_sign_of_a": "2 of 2", "same_strongest_shell": true, "mean_change_in_the_largest_principal_value_percent": 21}, "PBEsol": {"overlap_of_the_atoms'_spins": 0.97, "shells_with_the_same_sign_of_a": "2 of 2", "same_strongest_shell": true, "mean_change_in_the_largest_principal_value_percent": 20}}, "host_crystal": {"space_group": "Fm-3m", "primitive_cell_Å": ["2.1019 -2.1019 0.0000", "-2.1019 0.0000 -2.1019", "2.1019 2.1019 0.0000"], "supercell_matrix": [[1, 4, 5], [-1, -2, 3], [3, -2, -1]], "nearest_image_Å": 12.6}, "run_times": ["a rough start in PBEsol or PBEsol+U, an HSE06 relaxation, and the couplings in HSE06 and then in the three other methods, in VASP (160 atoms): 3,900 s on 16 vCPUs (AMD EPYC)."]}